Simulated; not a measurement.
{"formula": "Y7Hf", "space_group": "Fm-3m", "property": "relaxed structure and formation energy", "method": {"name": "r²SCAN", "program": "dft", "known_error": "On alloys and other crystals with few anions or none in our tests, it missed measured formation enthalpies by 0.05 eV per atom and volumes by 1.5% on average. Its competing phases and elements may have used any of our builds. Put on one zero, their energies agreed within 0.13 meV per atom in nine of ten, but about one magnetic run in fifty ended in another state."}, "notes": ["A learned potential took the relaxation's first steps, and DFT finished it. No distortion of lower symmetry was looked for, except any that an order of spins or orbitals brings, so the crystal may be unstable against one.", "The values with spin–orbit coupling rest on a further run, with no atom moved and the spins started along c. All the others leave it out.", "The hull is built from a list of measured and predicted phases of these elements, in the same method. Most of those were relaxed by a learned potential and then loosely by DFT, which in a few left the potential's cell as it was.", "In our tests the cohesive energies of 22 transition metals missed by 0.4 eV per atom on average, and a compound carries its elements' errors in proportion.", "The states at the Fermi level are averaged over about 0.1 eV.", "A label such as Y1 counts that element's sites, in the structure's order.", "The formation energy is relative to hcp Y (ferromagnetic in r²SCAN, unlike the real metal; the moments lower that metal by about 40 meV per Y atom) and hcp Hf.", "Our list of phases has no other structure of this formula, so none was compared."], "caution": "Some of these results are doubtful; see the notes after them.", "structure": {"cell": {"a": 10.062}, "sites": [["Y", "4a", 0, 0, 0], ["Y", "24d", 0, 0.25, 0.25], ["Hf", "4b", 0.5, 0.5, 0.5]], "relaxed_in": "r²SCAN", "before_relaxation": {"source": "a guess, made by putting other elements into a known structure and scaling its cell", "space_group": "Fm-3m", "cell": {"a": 9.919}, "sites": [["Y", "4a", 0, 0, 0], ["Y", "24d", 0, 0.25, 0.25], ["Hf", "4b", 0.5, 0.5, 0.5]]}}, "values": {"formation_energy_eV_per_atom": 0.154, "energy_above_hull_meV_per_atom": 154, "cohesive_energy_eV_per_atom": 4.25, "band_gap_eV": 0.0, "states_at_fermi_level_per_eV_per_atom": 1.22, "unenhanced_sommerfeld_coefficient_mJ_per_K2_per_mol_of_atoms": 2.89, "density_g_per_cm3": 5.22, "volume_Å3_per_atom": 31.84, "magnetic_order": "antiferromagnetic", "kind_of_order_is_decided_in_this_method": true, "net_moment_μB_per_formula_unit": 0.0, "formation_energy_with_spin_orbit_eV_per_atom": 0.154, "band_gap_with_spin_orbit_eV": 0.0, "states_at_fermi_level_with_spin_orbit_per_eV_per_atom": 1.23, "dimensions_of_bonding": 3, "is_polar": false, "nearest_neighbours_Å": {"Y–Hf": 3.56, "Y–Y": 3.56}, "neighbours": {"Y1": "12 Y at 3.56 Å [cuboctahedron]", "Y2": "10 Y at 3.56 Å and 2 Hf at 3.56 Å [cuboctahedron]", "Hf": "12 Y at 3.56 Å [cuboctahedron]"}, "lowest_mixture_of_other_formulas": [{"formula": "Y", "share_of_atoms": 0.875}, {"formula": "Hf", "share_of_atoms": 0.125}], "energy_above_that_mixture_meV_per_atom": 154}, "notes_on_the_results": {"notes": ["Only some starts reach its moments, and DFT often gives such a metal moments that the real one lacks, so this one's may not be real.", "In its magnetic order, a distortion strains the crystal by up to 0.7%, which is averaged out in the structure that is given."]}, "run_times": {"relaxation_and_ground_state": ["The learned potential PET-MAD, first guess at the structure, which DFT may not use (8 atoms): 9 s on 4 vCPUs (AMD EPYC).", "r²SCAN single point, 14 runs: from 7 s (8 atoms, 6×6×6 k-mesh, light settings) to 32 s (8 atoms, 6×6×6 k-mesh, spin-polarised, light settings) on 4 vCPUs (AMD EPYC), summing to 4.2 min.", "r²SCAN single point, 3 runs (16 atoms, spin-polarised): from 25 s (108 k-points, light settings) to 52 s (196 k-points) on 16 vCPUs (AMD EPYC), summing to 1.8 min.", "r²SCAN relaxation (8 atoms, 6×6×6 k-mesh, 4 steps): 12 s on 4 vCPUs (AMD EPYC).", "r²SCAN relaxation, 3 runs (spin-polarised): from 17 s (8 atoms, 6×6×6 k-mesh, 6 steps) to 49 s (16 atoms, 108 k-points, 5 steps) on 16 vCPUs (AMD EPYC), summing to 84 s.", "r²SCAN single point with band energies (16 atoms, 196 k-points, bands at 68 k-points, spin-polarised): 74 s on 16 vCPUs (AMD EPYC).", "r²SCAN single point with density of states (16 atoms, 32 k-points, 256-point k-mesh for the density of states, spin-polarised): 26 s on 16 vCPUs (AMD EPYC).", "r²SCAN+SOC single point with density of states (16 atoms, 32 k-points, 256-point k-mesh for the density of states): 2.3 min on 16 vCPUs (AMD EPYC).", "Together these used 2.2 vCPU-hours."]}}